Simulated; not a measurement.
{"formula": "K3FeNp2O9", "space_group": "P-3m1", "property": "magnetic ground state among collinear orders", "method": {"name": "r²SCAN", "program": "dft", "known_error": "On compounds of Ce, Yb and the actinides in our tests, it told rightly whether a magnet has a net moment or is an antiferromagnet in 29 of 41, and gave moments to 30 of 43 that have no magnetic order."}, "notes": ["The moments are spins alone, and a site's is that within a sphere whose radius is about 0.4 of its atom's shortest bond.", "A label such as O2 counts that element's sites, in the structure's order.", "The values with spin–orbit coupling rest on a further run, with no atom moved and the spins started along c. All the others leave it out. A small change in an actinide's spin doesn't show that the coupling matters little.", "A partly filled 5f shell has several states in r²SCAN, and a calculation can end in one that is up to 0.1 eV per atom above the lowest, with another gap and another ranking of the magnetic orders.", "The moments on neptunium are the spins alone, without the orbital moment, which opposes the spin and is usually as large or larger. The real moments on neptunium, and their order, may be quite different, or they may vanish.", "r²SCAN puts the filled 5f levels of neptunium too high and the empty ones too low, so the real gap may be much wider than r²SCAN's, as it was by 1.5 to 2 eV in our tests of three dioxides.", "With spin–orbit coupling a gap in r²SCAN is usually too narrow, so it needn't be nearer the real one than the gap without."], "caution": "Some of these results are doubtful; see the notes after them.", "values": {"magnetic_order": "antiferromagnetic", "kind_of_order_is_decided_in_this_method": true, "net_moment_μB_per_formula_unit": 0.0, "site_moments_μB": {"Fe": [3.85, -3.85], "Np": [1.15, -1.15], "O2": [0.04, -0.04]}, "with_spin_orbit": {"sizes_of_spin_moments_μB": {"Fe": 3.85, "Np": 1.07}}, "without_it_on_the_same_k_points": {"sizes_of_spin_moments_μB": {"Fe": 3.85, "Np": 1.15}}, "list_of_orders": [{"order": "the ground state's order (spins opposed in none of the Fe–Np pairs at 4.06 Å and all of the Np–Np pairs at 4.23 Å)", "energy_meV_per_magnetic_atom": -13.6}, {"order": "parallel spins", "energy_meV_per_magnetic_atom": 0}, {"order": "spins opposed in 1/3 of the Fe–Np pairs at 4.06 Å and 2/3 of the Np–Np pairs at 4.23 Å", "energy_meV_per_magnetic_atom": 16.4}, {"order": "spins opposed in all of the Fe–Np pairs at 4.06 Å and all of the Np–Np pairs at 4.23 Å (0.9 μB on Np)", "energy_meV_per_magnetic_atom": 76}, {"order": "Fe opposed to Np (spins opposed in all of the Fe–Np pairs at 4.06 Å and none of the Np–Np pairs at 4.23 Å) (0.9 μB on Np)", "energy_meV_per_magnetic_atom": 85}]}, "structure": {"cell": {"a": 5.808, "c": 7.143}, "sites": [["K", "1a", 0, 0, 0], ["K", "2d", "1/3", "2/3", 0.3388], ["Fe", "1b", 0, 0, 0.5], ["Np", "2d", "1/3", "2/3", 0.8194], ["O", "3e", 0.5, 0, 0], ["O", "6i", 0.1655, 0.8345, 0.6633]], "relaxed_in": "r²SCAN", "starting_structure": "a calculated one from the Alexandria database"}, "ground_state": {"method": "r²SCAN", "program": "dft", "energy_above_hull_meV_per_atom": 31}, "notes_on_the_results": {"notes": ["By their coarse meshes of k-points, the list's energies can be several meV off.", "Spins are parallel out to 4.06 Å, and opposed in all of the Np–Np pairs at 4.23 Å and in none at 5.66 Å. The spins form (001) layers 2.3 to 2.6 Å apart, three up and three down. The pairs that O bridges at over 140° are Fe–O–Np at 4.06 Å (178°), all parallel; and Np–O–Np at 4.23 Å (180°), all opposed.", "This is the lowest state found from nine collinear starts. The list's distances and energies, per Fe or Np atom, are from rougher runs with fewer k-points, on the structure relaxed from parallel spins. With the full k-points, and relaxed only where that promised a gain, this state lies 13.6 meV per Fe or Np atom below parallel spins. Relaxing this order promised next to no gain, so its structure is the one to which the parallel start relaxed. The list leaves out further states, from +23 up."]}}